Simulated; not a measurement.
{"formula": "RuO2", "space_group": "P4_2/mnm", "property": "the optical frequencies, with the atoms that move in each", "method": {"name": "lattice dynamics at Γ, starting from the crystal as relaxed in PBE", "program": "our DFT code", "run_in": "PBE", "as_run": ["Our DFT code calculated the vibrations at Γ by perturbation theory in PBE, for the relaxed crystal."], "in_general": "The harmonic frequencies at the zone centre of the primitive cell are calculated in the ground state's own method and magnetic order, for a metal or an insulator. They leave out the longitudinal shift, anharmonicity and the rest of the zone, so they can't show that a crystal is stable. Against 15 or more crystals' measurements, r²SCAN's and HSE06's highest frequency was typically 2 or 3% off, more if soft. Our DFT code gives the force constants, or VASP the forces on displaced atoms, from which our own scripts take them. The scripts impose the crystal's symmetry and the acoustic sum rule, and find the modes."}, "notes": ["Our DFT code calculated the vibrations at Γ by perturbation theory in PBE, for the relaxed crystal."], "structure": {"cell": {"a": 4.522, "c": 3.12}, "sites": [["Ru", "2a", 0, 0, 0], ["O", "4f", 0.3057, 0.3057, 0]], "relaxed_in": "PBE", "starting_structure": "a measured one from the Crystallography Open Database"}, "values": {"lowest_optical_vibration_at_Γ_in_cm⁻¹": 183, "highest_vibration_at_Γ_without_the_longitudinal_shift_in_cm⁻¹": 678}, "notes_on_the_results": {"notes": ["Optical vibrations at Γ in cm⁻¹, each with the element that has the largest share of its kinetic energy: 183 (100% O), 184 (93% Ru), 273 (×2, 97% Ru), 413 (100% O), 420 (×2, 83% O), 483 (×2, 100% O), 533 (76% O), 571 (93% O), 588 (100% O), 607 (×2, 90% O), 678 (100% O).", "Each element's frequency in cm⁻¹, if one of its atoms moved in every primitive cell, all in step, with the other atoms held, as a root mean square over sites and directions: Ru 258 and O 497. That leaves out the forces between an atom and its own copies, the nearest 3.1 Å away, so an atom that moved alone could be far faster. The root mean square of all the frequencies at Γ, with the three acoustic ones as zero, is 432 cm⁻¹."]}, "run_times": {"this_calculation": ["Our DFT code, PBE DFPT Γ-point phonons with their ground state (6 atoms, 1,408 k-points): 40 s on 16 vCPUs (Intel Xeon)."]}}